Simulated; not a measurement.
{"material": "amorphous Ge₀.₇Ga₀.₃O₁.₈₅ on 4H-SiC", "family": "amorphous insulators on GaN and silicon carbide", "design": {"channel": "4H-SiC", "host": "Ge", "guest": "Ga", "share": 0.3, "nitrogen": 0}, "what": "band alignment of amorphous Ge₀.₇Ga₀.₃O₁.₈₅ on 4H-SiC(0001)", "method": "The line-up is the mean of 10 stacks in r²SCAN, and the insulator's edges are the median of 6 vibrating cells in dielectric-dependent PBE0. All were quenched with the learned potential PET-MAD. The channel's edges are HSE06's, with spin–orbit coupling. The code is our DFT code, but for the channel's lattice and spin–orbit shift and the permittivity, which are VASP's. The interfaces are abrupt, with no interlayer. A stack has a gap if r²SCAN gives it over 0.3 eV at its one k-point. The others are averaged in, and the barriers are unsound if they are the majority. The optical permittivity is from r²SCAN in VASP.", "check_against_measurements": {"summary": "Barriers for holes were compared with 18 photoemission values from three groups, mostly of simple oxides on GaN. A change of insulator within one group's values was 0.63 eV off, against 1.03 eV for predicting no change, but among the metal oxides alone it was hardly better than predicting no change. Barriers for electrons failed the same check (1.6 eV off, no better than no change), and oxynitrides, the interface's own dipole and the other properties are unchecked.", "properties": {"barrier for holes": {"bar": "missed, with an error in a change of 0.63 eV, where 0.5 was allowed and predicting no change gives 1.03", "least_change_taken_as_resolved": "0.65 eV"}}, "failed": {"barrier for electrons": "an error in a change of 1.63 eV, against a bar of 0.50 and 1.60 for predicting no change"}}, "known_limit": "Against 12 measured cases on GaN and SiC, ten of this method's conduction edges were within about 0.8 eV, as often high as low. MgO's was about 3 eV too low, and that of an oxide of Al and Ti 1.5 eV too high. So a change in the barrier for electrons between insulators was no better than predicting none.", "caveats": ["By our own rule, a cell is partly crystallised if its cations' strongest Bragg peak is over half a perfect crystal's. Glassy ones have 0.15 to 0.4 of it, and some lie between.", "The hybrid's gaps of these glasses can miss those of real films by about 2 eV either way. Silica's is 9.9 eV against a measured 8.9 (Afanas'ev and Stesmans, 2000), and MgO's barriers on GaN are 2.3 eV for holes and 0.1 for electrons, against a measured 1.2 and 2.8 (Supardan and colleagues, 2019)."], "percent_of_stacks_with_a_gap": 90.0, "channel_gap_ev": 3.137, "values": {"electron_barrier_ev": -0.28, "hole_barrier_ev": 3.276, "insulator_gap_ev": 6.133, "density_g_cm3": 3.868, "optical_permittivity": 2.714}, "standard_errors_of_sampling": {"electron_barrier_ev": 0.15, "hole_barrier_ev": 0.16, "insulator_gap_ev": 0.097, "density_g_cm3": 0.094, "optical_permittivity": 0.055}, "partly_crystallised_but_counted_with_the_rest": {"stacks": "0 of 10", "cells_of_the_glass": "0 of 6"}, "definitions": "The barrier for holes is the channel's valence edge less the insulator's, and that for electrons is the insulator's conduction edge less the channel's. By our own rule, the glass's valence edge passes over one filled level for every 20 anions, which in oxides usually puts it 0.2 to 0.7 eV under the highest, and with nitrogen can put it further. Its conduction edge passes over up to as many empty levels that are spread over fewer than ten atoms.", "run_times": ["r²SCAN and HSE06 on the channel's crystal in our DFT code (8 atoms): 8 s on 16 vCPUs (Intel Xeon).", "melt, quench and vibrations of the glass with PET-MAD, 6 runs (114 atoms): 1,743 to 1,894 s each on 4 vCPUs (AMD EPYC).", "r²SCAN relaxation of the glass in our DFT code, 6 runs (114 atoms): 150 to 1,273 s each on 16 vCPUs (Intel Xeon).", "levels of the glass in our DFT code, once with HSE06 and twice with dielectric-dependent PBE0, 6 runs (114 atoms): 797 to 2,028 s each on 16 vCPUs (AMD EPYC, Intel Xeon).", "melt and quench of the insulator on the channel with PET-MAD, 10 runs (294 atoms): 966 to 7,443 s each on 16 vCPUs (AMD EPYC, Intel Xeon).", "r²SCAN relaxation of the stack in our DFT code, 10 runs (390 atoms): 240 to 1,177 s each on 16 vCPUs (Intel Xeon)."]}